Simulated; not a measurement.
{"formula": "FeRu2(CO)6Cl6·3H2O", "space_group": "P-1", "property": "magnetic ground state among collinear orders", "method": {"name": "r²SCAN+U+rVV10 (U = 2.5 eV on Fe)", "program": "dft", "known_error": "On oxides and halides with a U in our tests, it told rightly whether a magnet has a net moment or is an antiferromagnet in 158 of 184, missed measured ordered moments by 0.3 μB on average, and gave an order to 10 of 11 that really have none. Its competing phases and elements may have used any of our builds. Put on one zero, their energies agreed within 0.13 meV per atom in nine of ten, but about one magnetic run in fifty ended in another state."}, "notes": ["The moments are spins alone, and a site's is that within a sphere whose radius is about 0.4 of its atom's shortest bond.", "In our tests on oxides, the gap in r²SCAN with a U missed measured ones by 0.5 eV on average, and was about as often too wide as too narrow."], "caution": "Some of these results are doubtful; see the notes after them.", "values": {"magnetic_order": "ferromagnetic", "kind_of_order_is_decided_in_this_method": false, "net_moment_μB_per_formula_unit": 4.0, "magnetisation_T": 0.1, "site_moments_μB": {"Fe": 3.43}, "list_of_orders": [{"order": "spins opposed in all of the Fe–Fe pairs at 6.41 Å, all at 6.75 Å and all at 8.21 Å", "energy_meV_per_magnetic_atom": -0.1}, {"order": "spins opposed in all of the Fe–Fe pairs at 6.41 Å, all at 6.75 Å and none at 8.21 Å", "energy_meV_per_magnetic_atom": -0.1}, {"order": "spins opposed in none of the Fe–Fe pairs at 6.41 Å, all at 6.75 Å and all at 8.21 Å", "energy_meV_per_magnetic_atom": -0.1}, {"order": "spins opposed in none of the Fe–Fe pairs at 6.41 Å, all at 6.75 Å and none at 8.21 Å", "energy_meV_per_magnetic_atom": -0.1}, {"order": "parallel spins", "energy_meV_per_magnetic_atom": 0}]}, "structure": {"cell": {"a": 6.751, "b": 11.708, "c": 12.424, "alpha": 103.58, "beta": 99.91, "gamma": 96.56}, "sites": [["Fe", "2i", 0.239, 0.363, 0.1634], ["Ru", "2i", 0.0352, 0.0956, 0.2314], ["Ru", "2i", 0.1937, 0.6485, 0.3476], ["H", "2i", 0.1098, 0.368, 0.9407], ["H", "2i", 0.2603, 0.4892, 1.0038], ["H", "2i", 0.3273, 0.6796, 0.0839], ["H", "2i", 0.4218, 0.7383, 0.8044], ["H", "2i", 0.4341, 0.695, 0.917], ["H", "2i", 0.5222, 0.6317, 0.0522], ["C", "2i", 0.0246, 0.2854, 0.6], ["C", "2i", 0.095, 0.0259, 0.3519], ["C", "2i", 0.1593, 0.0406, 0.8468], ["C", "2i", 0.2287, 0.5678, 0.4627], ["C", "2i", 0.2471, 0.0365, 0.1637], ["C", "2i", 0.3811, 0.7834, 0.4367], ["O", "2i", 0.1269, 0.9802, 0.4229], ["O", "2i", 0.1558, 0.2426, 0.5712], ["O", "2i", 0.2259, 0.4044, 0.0027], ["O", "2i", 0.2453, 0.5201, 0.5328], ["O", "2i", 0.2787, 0.1226, 0.8897], ["O", "2i", 0.3744, 0.0041, 0.122], ["O", "2i", 0.3791, 0.6318, 0.0225], ["O", "2i", 0.4854, 0.2807, 0.1353], ["O", "2i", 0.492, 0.8668, 0.4866], ["Cl", "2i", 0.0383, 0.8106, 0.9244], ["Cl", "2i", 0.0346, 0.5231, 0.781], ["Cl", "2i", 0.1409, 0.7525, 0.198], ["Cl", "2i", 0.2283, 0.817, 0.6841], ["Cl", "2i", 0.2692, 0.2793, 0.3326], ["Cl", "2i", 0.4612, 0.5602, 0.2656]], "relaxed_in": "r²SCAN+U+rVV10 (U = 2.5 eV on Fe)", "starting_structure": "a measured one from the Crystallography Open Database"}, "ground_state": {"method": "r²SCAN+U+rVV10", "program": "dft", "energy_above_hull_meV_per_atom": 25}, "notes_on_the_results": {"notes": ["By their coarse meshes of k-points, the list's energies can be several meV off.", "The lowest orders that were compared lie within 1 meV per magnetic atom of each other, so in this method the crystal would order only below about 10 K, if at all, unless other pairs of spins couple more strongly.", "The magnetic order is undecided, since the lowest states are too close to rank with confidence. One of them has opposed spins and no net moment, and the values are for another.", "No state is clearly lower than this one, of those found from 17 collinear starts. The list's distances and energies, per Fe, are from rougher runs with fewer k-points, on the structure relaxed from parallel spins. With the two compared states relaxed and with the full k-points, the lowest of them lies 0.1 meV per Fe below this state, which is too little to count. The list leaves out further states, from −0.1 up.", "The electrons with a U may settle in several states, and this is the lowest that a search found in this cell."]}}